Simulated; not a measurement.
{"formula": "Ti3VN4", "space_group": "Cmmm", "property": "surface energy and work function", "of": {"face": "(0 1 0)", "terminations": ["TiVN2, with Ti2N2 at 2.11 Å beneath it as cut", "Ti2N2, with TiVN2 at 2.11 Å beneath it as cut"]}, "method": {"name": "r²SCAN on a slab", "program": "dft", "known_error": "In our r²SCAN tests on four faces of Fe and Ni, work functions were 0.25 to 1.0 eV too low, and Fe's mean surface energy matched measurement; other magnets' are untested."}, "notes": ["The slab was started in the crystal's magnetic order, and no other was tried at the face.", "The surface stress is rough: in our test on one face of a metal, it went from 0.8 to 1.9 N/m with the mesh and the thickness.", "The moments are sizes, for each element's outermost atoms, however deep those lie. Each is within a sphere whose radius is about 0.4 of its atom's shortest bond, so a change in that bond at the face changes the value by that alone.", "The cut breaks 22.5 Ti–Ti (2.98 Å), 22.5 Ti–V (2.98 Å), 16.8 Ti–N (2.10 to 2.11 Å) and 5.6 V–N (2.11 Å) bonds per nm², for the two new faces together.", "The slab's two sides differ, so its energy and stress are their means, and any pair of numbers is in the order of the terminations.", "The slab is bare and stoichiometric. A learned potential (PET-OMat) chose its cut and starting positions, from which r²SCAN relaxed it, with its middle held. A reconstruction may have been missed, and no other thickness was tried.", "The remaining notes are on the crystal's structure and ground state.", "r²SCAN can give a metal moments that are too large, or that the real one lacks, and can choose the wrong order."], "structure": {"cell": {"a": 5.97, "b": 8.435, "c": 2.982}, "sites": [["Ti", "2a", 0, 0, 0], ["Ti", "4f", 0.25, 0.25, 0.5], ["V", "2b", 0.5, 0, 0], ["N", "4h", 0.2469, 0, 0.5], ["N", "4i", 0, 0.2493, 0]], "relaxed_in": "r²SCAN", "starting_structure": "a calculated one from the Alexandria database", "slab": {"atoms": 48, "thickness_A": 12.7, "surface_cell": {"a": 5.97, "b": 5.96, "gamma": 90.0}}}, "values": {"mean_surface_energy_J_per_m2": 1.5, "work_function_eV": [2.94, 2.83], "mean_tensile_surface_stress_averaged_over_directions_N_per_m": 4.4, "outer_atoms_move_out_from_slab_middle_A": [{"Ti": -0.09, "N": 0.04, "V": -0.12}, {"N": 0.05, "Ti": -0.12}], "moment_within_spheres_of_topmost_atoms_μB": [{"V": 1.33}, {"V": 1.39}], "their_moment_within_spheres_in_the_crystal_μB": [{"V": 1.44}, {"V": 1.44}]}, "ground_state": {"method": "r²SCAN", "program": "dft", "energy_above_hull_meV_per_atom": 10, "magnetic_order": "antiferromagnetic"}, "run_times": {"this_property": ["The learned potential PET-OMat, first guess at the structure, which DFT may not use (16 atoms): 8 s on 4 vCPUs (Intel Xeon).", "The learned potential PET-OMat, screening and relaxations of candidate slabs, 3 runs (at most 96 atoms): from 35 s (1 face) to 79 s (13 faces) on 16 vCPUs, summing to 2.7 min.", "r²SCAN relaxation in a fixed cell, 4 runs (48 atoms, 49 k-points, spin-polarised, cell with vacuum): from 91 s to 4.7 min (both of those: 6 steps) on 16 vCPUs (AMD EPYC), summing to 11 min.", "r²SCAN single point, 7 runs (spin-polarised): from 50 s (16 atoms, 1,600 k-points) to 5.0 min (48 atoms, 100 k-points, cell with vacuum) on 16 vCPUs (AMD EPYC), summing to 17 min.", "Together these used 8.2 vCPU-hours.", "These runs were for 4 cuts of its faces together."]}}